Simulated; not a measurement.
{"formula": "Zr4SnTe5", "space_group": "C2/m", "property": "optical response and colour of a metal", "method": {"name": "r²SCAN+rVV10", "program": "dft", "known_error": "In our tests on 21 metals, its reflectance near 633 nm missed the measured one by 4 percentage points in the median, but by 19 to 28 in copper, TiN and AuAl₂, and in an earlier test by 38 in VN."}, "notes": ["The spectrum is that of independent particles, without local fields or spin–orbit coupling. The free electrons' damping isn't calculated, but taken as 0.1 eV. The transitions between bands are smeared by 0.1 eV, and their lifetimes, which would smooth peaks and dips, are left out.", "A reflectance is a flat surface's at normal incidence, and the colour is that of its mirror reflection in daylight. They and ε are means over polarisations. The film is free-standing and has that mean ε, and the sunlight is AM1.5G. The sphere is far smaller than the wavelength, and a value for a range is a mean over photon energy.", "The lowest plasmon is taken as the first energy at which ε₁ rises through zero with an ε₂ under 2, or under 5 if that zero is sharp. The strongest peak of energy loss can lie far higher. Over 8 eV ε₁ often grazes zero, so the plasmon can be many eV wide, and another zero could have counted. Its energy hasn't been tested against measurement."], "structure": {"cell": {"a": 17.654, "b": 4.024, "c": 8.269, "beta": 101.68}, "sites": [["Zr", "4i", 0.1663, 0, 0.076], ["Zr", "4i", 0.497, 0, 0.7549], ["Sn", "2a", 0, 0, 0], ["Te", "2c", 0, 0, 0.5], ["Te", "4i", 0.3325, 0, 0.1856], ["Te", "4i", 0.3315, 0, 0.668]], "relaxed_in": "r²SCAN+rVV10", "starting_structure": "a calculated one from the Alexandria database"}, "values": {"unscreened_plasma_energy_of_free_electrons_eV": 2.93, "least_unscreened_plasma_energy_over_polarisations_eV": 1.78, "polarisation_of_plasmon_and_onset": "in the direction in which the crystal conducts best", "lowest_plasmon_eV": 16.79, "interband_onset_eV": null, "reflectance_percent": {"450 nm": 35, "550 nm": 40, "633 nm": 40, "650 nm": 40}, "permittivity_at_633_nm": {"ε1": 4.9, "ε2": 12}, "interband_ε2": {"0.5 eV": 17, "0.75 eV": 12, "1 eV": 16, "1.25 eV": 16, "1.5 eV": 13, "2 eV": 12, "3 eV": 9.2, "5 eV": 8.6}, "colour_CIELAB": {"L*": 69, "a*": -1, "b*": 5, "C*": 5}, "sunlight_absorbed_by_an_opaque_piece_percent": 57, "daylight_through_a_10_nm_film_percent": 37, "width_of_hyperbolic_range_eV": 0.0, "absorption_of_a_small_sphere_in_water_um2_per_um3": {"400 to 700 nm": 16, "700 to 1350 nm": 7.4}, "mean_interband_ε2_from_800_to_2500_nm": 14}, "ground_state": {"method": "r²SCAN+rVV10", "program": "dft", "energy_above_hull_meV_per_atom": 99, "magnetic_order": "none"}, "notes_on_the_results": {"notes": ["The free electrons' plasma energy is 2.93 eV (3.6 along a, 3.1 along b and 1.8 perpendicular to the ab plane). The plasmon is given for light polarised in the direction in which the crystal conducts best. That polarisation's ε₁ first rises through zero at 1.05 eV, but with an ε₂ of 13 that is too damped to count as a plasmon. The lowest zero that is sharp, or has little loss, is the plasmon at 16.79 eV.", "Up to 8 eV, the mean ε₂ of the transitions between bands has a local peak of 17 at 1.1 eV. For light polarised in the direction in which the crystal conducts best, the ε₂ of the transitions between bands is already over 1 at 0.3 eV, the lowest energy that is looked at, so no onset is given. A clear window, in which it stays under 1 just above the plasmon, is looked for only where the plasmon lies under 5 eV.", "At 633 nm, depending on the polarisation, the reflectance runs from 37 to 46%, a contrast of 9 points.", "The absorption of a small sphere of it in water has no strong, clear peak between 0.5 and 5 eV, but rises to 52 μm² per μm³ by 5 eV. The sphere's plasmon needs ε₁ near −3.5 and a small ε₂.", "From 4.52 eV to 6.00 eV, ε₁ is negative for one polarisation and positive for another, and that is the widest of several such stretches. But to count as hyperbolic it has to be larger in size than ε₂ in both, and no such range is 0.05 eV wide. Within that stretch it comes nearest at 5.73 eV, where ε is −0.94 + 7.5i along b and 0.94 + 7.8i at 23° from c."]}, "run_times": {"this_property": ["r²SCAN+rVV10 single point with independent-particle optics (10 atoms, 240 k-points, 120-point k-mesh for the optics, 171 bands, k·p interpolation between the k-points): 60 s on 16 vCPUs (Intel Xeon)."]}}